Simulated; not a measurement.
{"material": "Al₀.₆₂₅Ga₀.₃₇₅N/Al₀.₁₂₅Ga₀.₈₇₅N on AlN(0001)", "family": "junctions of wurtzite nitrides and oxides", "design": {"substrate": "AlN", "face": "0001", "first": "Al0.625Ga0.375N", "second": "Al0.125Ga0.875N"}, "junction": "Al₀.₆₂₅Ga₀.₃₇₅N/Al₀.₁₂₅Ga₀.₈₇₅N on AlN(0001)", "substrate": "AlN", "face": "0001", "method": "VASP. Each layer is strained to the substrate's lattice and relaxed in r²SCAN+rVV10. Its band edges are HSE06's, plus the shift that spin–orbit coupling gives the valence edge in r²SCAN. A superlattice of the two, relaxed in r²SCAN, lines them up. An alloy's conduction edge is the centre of its lowest unfolded valley.", "check_against_measurements": {"summary": "Against ten measured wurtzite junctions, all with GaN or ZnO as one side, changes in the barrier for holes were worse than predicting none. That comes from ScAlN on GaN, which missed a second-hand value (Jin et al., 2020, as quoted by Lonergan et al., 2026) by 0.79 eV. Our DFT code gives the same barrier within 0.01, and the cause is unchecked. Scandium was left out of these rules after that was seen. The other nine missed by 0.07 on average, where their measured barriers average only 0.11 and none is over 0.25, so they miss the bar too. Of four barriers for electrons, two came out at about half the measured value, and one at over twice it. Larger barriers are unchecked, and the gaps weren't scored.", "properties": {"barrier for electrons": {"bar": "missed, with only four measured junctions against the six needed, which were 0.18 eV off on barriers that average 0.33", "least_change_taken_as_resolved": "0.35 eV"}, "barrier for holes": {"bar": "missed, with an error in a change of 0.25 eV, or 0.09 without one junction with scandium, where predicting no change has 0.17 and the bar is half of that", "least_change_taken_as_resolved": "0.35 eV"}}, "failed": {"barrier for holes, counting one junction with scandium, which was then left out of the family": "an error in a change of 0.25 eV, against a bar of 0.09 and 0.17 for predicting no change"}}, "limits": "The atoms are at rest and the interfaces abrupt. Each layer is taken as coherent and uniform, whether or not it could be grown so. This method's gaps are mostly too small, by up to about 0.3 eV in cubic III–V compounds, 0.5 in cubic II–VI ones and 0.9 in ZnO, so it can close a narrow gap that is really open. On this polar face the layers' polarisation gives them fields. The barriers are the steps at the interfaces, without those. An alloy's small cell can split its top valence bands without any strain, which lifts its valence edge. The small cell also mixes the valleys, so the conduction edge can lie 0.3 eV above the cell's lowest level, and is then uncertain by about 0.1. The line-up is the mean over two cuts of the alloy's cell, of which the first is shown.", "definition": "A barrier is the step in energy that a carrier meets in passing from the first layer into the second, as the mean of the superlattice's two interfaces. For electrons it is the second layer's conduction edge less the first's, and for holes the first layer's valence edge less the second's.", "barriers_eV": {"HSE06": {"electrons": -0.62, "holes": -0.488}, "HSE06 with spin–orbit coupling": {"electrons": -0.62, "holes": -0.488}}, "alignment_as_calculated": "of type I, with both carriers in the second layer", "fields_along_0001_in_the_superlattices_layers_MV_per_cm": [2.5, -2.4], "first_layer": {"material": "Al0.625Ga0.375N", "cell": "one special quasirandom structure of 32 atoms", "unstrained_a_by_Vegards_law_A": 3.132, "mean_strain_in_plane_percent": -0.96, "strain_along_growth_axis_percent": 0.65, "mean_tensile_stress_in_plane_GPa": -4.4, "mean_bond_lengths_A": {"Al–N": 1.884, "Ga–N": 1.933}, "band_gap_eV": {"HSE06": 4.692, "HSE06 with spin–orbit coupling": 4.692}, "HSE06_valleys_above_conduction_edge_eV": {"Γ": [0.0], "U": [1.19, 1.21, 1.19], "K": [1.5], "M": [2.11, 2.19, 2.11]}, "r2SCAN_splitting_of_top_two_valence_bands_by_strain_and_the_cells_low_symmetry_eV": 0.086, "structure_before_relaxing": {"cell_A": [[6.204, 0.0, 0.0], [-3.102, 5.373, 0.0], [0.0, 0.0, 10.156]], "symbols": ["Al", "N", "Al", "N", "Al", "N", "Ga", "N", "Al", "N", "Ga", "N", "Ga", "N", "Al", "N", "Al", "N", "Al", "N", "Al", "N", "Ga", "N", "Al", "N", "Ga", "N", "Ga", "N", "Al", "N"], "positions_A": [[-0.0, 1.791, 1.27], [-0.0, 1.791, 3.174], [1.551, 0.895, 3.809], [1.551, 0.895, 0.635], [-0.0, 1.791, 6.348], [-0.0, 1.791, 8.252], [1.551, 0.895, 8.887], [1.551, 0.895, 5.713], [-1.551, 4.477, 1.27], [-1.551, 4.477, 3.174], [-0.0, 3.582, 3.809], [-0.0, 3.582, 0.635], [-1.551, 4.477, 6.348], [-1.551, 4.477, 8.252], [-0.0, 3.582, 8.887], [-0.0, 3.582, 5.713], [3.102, 1.791, 1.27], [3.102, 1.791, 3.174], [4.653, 0.895, 3.809], [4.653, 0.895, 0.635], [3.102, 1.791, 6.348], [3.102, 1.791, 8.252], [4.653, 0.895, 8.887], [4.653, 0.895, 5.713], [1.551, 4.477, 1.27], [1.551, 4.477, 3.174], [3.102, 3.582, 3.809], [3.102, 3.582, 0.635], [1.551, 4.477, 6.348], [1.551, 4.477, 8.252], [3.102, 3.582, 8.887], [3.102, 3.582, 5.713]]}, "structure_after_relaxing": {"cell_A": [[6.204, 0.0, 0.0], [-3.102, 5.373, 0.0], [0.0, 0.0, 10.164]], "symbols": ["Al", "N", "Al", "N", "Al", "N", "Ga", "N", "Al", "N", "Ga", "N", "Ga", "N", "Al", "N", "Al", "N", "Al", "N", "Al", "N", "Ga", "N", "Al", "N", "Ga", "N", "Ga", "N", "Al", "N"], "positions_A": [[0.0, 1.791, 1.277], [0.0, 1.751, 3.165], [1.551, 0.898, 3.792], [1.551, 0.901, 0.69], [-0.0, 1.784, 6.332], [-0.0, 1.829, 8.224], [1.551, 0.906, 8.906], [1.551, 0.931, 5.697], [-1.551, 4.474, 1.25], [-1.551, 4.517, 3.137], [-0.0, 3.582, 3.792], [0.0, 3.573, 0.646], [-1.551, 4.483, 6.366], [-1.551, 4.441, 8.319], [0.0, 3.573, 8.91], [0.0, 3.547, 5.73], [3.102, 1.791, 1.277], [3.102, 1.751, 3.165], [4.653, 0.898, 3.792], [4.653, 0.901, 0.69], [3.102, 1.784, 6.332], [3.102, 1.829, 8.224], [4.653, 0.906, 8.906], [4.653, 0.931, 5.697], [1.551, 4.474, 1.25], [1.551, 4.517, 3.137], [3.102, 3.582, 3.792], [3.102, 3.573, 0.646], [1.551, 4.483, 6.366], [1.551, 4.441, 8.319], [3.102, 3.573, 8.91], [3.102, 3.547, 5.73]]}}, "second_layer": {"material": "Al0.125Ga0.875N", "cell": "one special quasirandom structure of 32 atoms", "unstrained_a_by_Vegards_law_A": 3.172, "mean_strain_in_plane_percent": -2.21, "strain_along_growth_axis_percent": 1.15, "mean_tensile_stress_in_plane_GPa": -10.7, "mean_bond_lengths_A": {"Al–N": 1.874, "Ga–N": 1.925}, "band_gap_eV": {"HSE06": 3.584, "HSE06 with spin–orbit coupling": 3.584}, "HSE06_valleys_above_conduction_edge_eV": {"Γ": [0.0], "U": [1.81, 1.82, 1.81], "K": [2.38], "M": [3.08, 3.09, 3.08]}, "r2SCAN_splitting_of_top_two_valence_bands_by_strain_and_the_cells_low_symmetry_eV": 0.007, "structure_before_relaxing": {"cell_A": [[6.204, 0.0, 0.0], [-3.102, 5.373, 0.0], [0.0, 0.0, 10.449]], "symbols": ["Al", "N", "Ga", "N", "Ga", "N", "Ga", "N", "Ga", "N", "Al", "N", "Ga", "N", "Ga", "N", "Ga", "N", "Ga", "N", "Ga", "N", "Ga", "N", "Ga", "N", "Ga", "N", "Ga", "N", "Ga", "N"], "positions_A": [[-0.0, 1.791, 1.306], [-0.0, 1.791, 3.265], [1.551, 0.895, 3.918], [1.551, 0.895, 0.653], [-0.0, 1.791, 6.531], [-0.0, 1.791, 8.49], [1.551, 0.895, 9.143], [1.551, 0.895, 5.878], [-1.551, 4.477, 1.306], [-1.551, 4.477, 3.265], [-0.0, 3.582, 3.918], [-0.0, 3.582, 0.653], [-1.551, 4.477, 6.531], [-1.551, 4.477, 8.49], [-0.0, 3.582, 9.143], [-0.0, 3.582, 5.878], [3.102, 1.791, 1.306], [3.102, 1.791, 3.265], [4.653, 0.895, 3.918], [4.653, 0.895, 0.653], [3.102, 1.791, 6.531], [3.102, 1.791, 8.49], [4.653, 0.895, 9.143], [4.653, 0.895, 5.878], [1.551, 4.477, 1.306], [1.551, 4.477, 3.265], [3.102, 3.582, 3.918], [3.102, 3.582, 0.653], [1.551, 4.477, 6.531], [1.551, 4.477, 8.49], [3.102, 3.582, 9.143], [3.102, 3.582, 5.878]]}, "structure_after_relaxing": {"cell_A": [[6.204, 0.0, 0.0], [-3.102, 5.373, 0.0], [0.0, 0.0, 10.429]], "symbols": ["Al", "N", "Ga", "N", "Ga", "N", "Ga", "N", "Ga", "N", "Al", "N", "Ga", "N", "Ga", "N", "Ga", "N", "Ga", "N", "Ga", "N", "Ga", "N", "Ga", "N", "Ga", "N", "Ga", "N", "Ga", "N"], "positions_A": [[-0.0, 1.793, 1.318], [-0.0, 1.831, 3.21], [1.543, 0.899, 3.911], [1.514, 0.913, 0.668], [0.0, 1.799, 6.52], [-0.0, 1.794, 8.457], [1.546, 0.895, 9.147], [1.549, 0.897, 5.851], [-1.548, 4.477, 1.325], [-1.518, 4.459, 3.269], [-0.0, 3.574, 3.9], [0.0, 3.542, 0.662], [-1.541, 4.474, 6.517], [-1.545, 4.478, 8.462], [-0.0, 3.579, 9.149], [0.0, 3.578, 5.79], [3.102, 1.79, 1.312], [3.102, 1.792, 3.247], [4.66, 0.899, 3.911], [4.69, 0.913, 0.668], [3.102, 1.788, 6.53], [3.102, 1.787, 8.473], [4.658, 0.895, 9.147], [4.655, 0.897, 5.851], [1.548, 4.477, 1.325], [1.518, 4.459, 3.269], [3.102, 3.584, 3.923], [3.102, 3.585, 0.644], [1.541, 4.474, 6.517], [1.545, 4.478, 8.462], [3.102, 3.584, 9.133], [3.102, 3.581, 5.861]]}}, "superlattice_before_relaxing": {"cell_A": [[6.204, 0.0, 0.0], [-3.102, 5.373, 0.0], [0.0, 0.0, 30.889]], "symbols": ["Al", "N", "Al", "N", "Al", "N", "Ga", "N", "Al", "N", "Ga", "N", "Ga", "N", "Al", "N", "Al", "N", "Al", "N", "Al", "N", "Ga", "N", "Al", "N", "Ga", "N", "Ga", "N", "Al", "N", "Al", "N", "Al", "N", "Al", "N", "Ga", "N", "Al", "N", "Al", "N", "Al", "N", "Ga", "N", "Al", "N", "Ga", "N", "Ga", "N", "Ga", "N", "Ga", "N", "Al", "N", "Ga", "N", "Ga", "N", "Ga", "N", "Ga", "N", "Ga", "N", "Ga", "N", "Ga", "N", "Ga", "N", "Ga", "N", "Ga", "N", "Al", "N", "Ga", "N", "Ga", "N", "Al", "N", "Ga", "N", "Ga", "N", "Ga", "N", "Ga", "N"], "positions_A": [[0.0, 1.791, 1.277], [0.0, 1.751, 3.165], [1.551, 0.898, 3.792], [1.551, 0.901, 0.69], [0.0, 1.784, 6.332], [0.0, 1.829, 8.224], [1.551, 0.906, 8.906], [1.551, 0.931, 5.697], [-1.551, 4.474, 1.25], [-1.551, 4.517, 3.137], [-0.0, 3.582, 3.792], [0.0, 3.573, 0.646], [-1.551, 4.483, 6.366], [-1.551, 4.441, 8.319], [0.0, 3.573, 8.91], [0.0, 3.547, 5.73], [3.102, 1.791, 1.277], [3.102, 1.751, 3.165], [4.653, 0.898, 3.792], [4.653, 0.901, 0.69], [3.102, 1.784, 6.332], [3.102, 1.829, 8.224], [4.653, 0.906, 8.906], [4.653, 0.931, 5.697], [1.551, 4.474, 1.25], [1.551, 4.517, 3.137], [3.102, 3.582, 3.792], [3.102, 3.573, 0.646], [1.551, 4.483, 6.366], [1.551, 4.441, 8.319], [3.102, 3.573, 8.91], [3.102, 3.547, 5.73], [0.0, 1.791, 11.441], [0.0, 1.751, 13.329], [1.551, 0.898, 13.956], [1.551, 0.901, 10.854], [-1.551, 4.474, 11.414], [-1.551, 4.517, 13.301], [-0.0, 3.582, 13.956], [0.0, 3.573, 10.81], [3.102, 1.791, 11.441], [3.102, 1.751, 13.329], [4.653, 0.898, 13.956], [4.653, 0.901, 10.854], [1.551, 4.474, 11.414], [1.551, 4.517, 13.301], [3.102, 3.582, 13.956], [3.102, 3.573, 10.81], [-0.0, 1.793, 16.564], [0.0, 1.831, 18.456], [1.543, 0.899, 19.157], [1.514, 0.913, 15.914], [0.0, 1.799, 21.766], [-0.0, 1.794, 23.703], [1.546, 0.895, 24.393], [1.549, 0.897, 21.097], [-1.548, 4.477, 16.571], [-1.518, 4.459, 18.515], [-0.0, 3.574, 19.146], [0.0, 3.542, 15.908], [-1.541, 4.474, 21.764], [-1.545, 4.478, 23.708], [-0.0, 3.579, 24.395], [0.0, 3.578, 21.036], [3.102, 1.79, 16.559], [3.102, 1.792, 18.493], [4.66, 0.899, 19.157], [4.69, 0.913, 15.914], [3.102, 1.788, 21.776], [3.102, 1.787, 23.719], [4.658, 0.895, 24.393], [4.655, 0.897, 21.097], [1.548, 4.477, 16.571], [1.518, 4.459, 18.515], [3.102, 3.584, 19.169], [3.102, 3.585, 15.89], [1.541, 4.474, 21.764], [1.545, 4.478, 23.708], [3.102, 3.584, 24.38], [3.102, 3.581, 21.107], [-0.0, 1.793, 26.992], [0.0, 1.831, 28.885], [1.543, 0.899, 29.585], [1.514, 0.913, 26.342], [-1.548, 4.477, 26.999], [-1.518, 4.459, 28.944], [-0.0, 3.574, 29.575], [0.0, 3.542, 26.337], [3.102, 1.79, 26.987], [3.102, 1.792, 28.922], [4.66, 0.899, 29.585], [4.69, 0.913, 26.342], [1.548, 4.477, 26.999], [1.518, 4.459, 28.944], [3.102, 3.584, 29.597], [3.102, 3.585, 26.318]]}, "superlattice_after_relaxing": {"cell_A": [[6.204, 0.0, 0.0], [-3.102, 5.373, 0.0], [0.0, 0.0, 30.889]], "symbols": ["Al", "N", "Al", "N", "Al", "N", "Ga", "N", "Al", "N", "Ga", "N", "Ga", "N", "Al", "N", "Al", "N", "Al", "N", "Al", "N", "Ga", "N", "Al", "N", "Ga", "N", "Ga", "N", "Al", "N", "Al", "N", "Al", "N", "Al", "N", "Ga", "N", "Al", "N", "Al", "N", "Al", "N", "Ga", "N", "Al", "N", "Ga", "N", "Ga", "N", "Ga", "N", "Ga", "N", "Al", "N", "Ga", "N", "Ga", "N", "Ga", "N", "Ga", "N", "Ga", "N", "Ga", "N", "Ga", "N", "Ga", "N", "Ga", "N", "Ga", "N", "Al", "N", "Ga", "N", "Ga", "N", "Al", "N", "Ga", "N", "Ga", "N", "Ga", "N", "Ga", "N"], "positions_A": [[0.0, 1.792, 1.259], [0.0, 1.752, 3.15], [1.551, 0.899, 3.789], [1.549, 0.899, 0.662], [0.0, 1.784, 6.335], [0.0, 1.829, 8.225], [1.552, 0.906, 8.913], [1.55, 0.932, 5.693], [-1.544, 4.478, 1.246], [-1.547, 4.519, 3.131], [0.0, 3.581, 3.793], [0.0, 3.575, 0.615], [-1.552, 4.483, 6.368], [-1.551, 4.44, 8.32], [0.0, 3.573, 8.915], [0.0, 3.546, 5.729], [3.102, 1.785, 1.266], [3.102, 1.748, 3.154], [4.653, 0.899, 3.789], [4.655, 0.899, 0.662], [3.102, 1.785, 6.332], [3.102, 1.83, 8.223], [4.652, 0.906, 8.913], [4.654, 0.932, 5.693], [1.544, 4.478, 1.246], [1.547, 4.519, 3.131], [3.102, 3.582, 3.784], [3.102, 3.578, 0.681], [1.552, 4.483, 6.368], [1.552, 4.44, 8.32], [3.102, 3.572, 8.917], [3.102, 3.547, 5.723], [0.0, 1.793, 11.449], [0.0, 1.753, 13.333], [1.547, 0.897, 13.966], [1.552, 0.901, 10.86], [-1.55, 4.473, 11.424], [-1.549, 4.516, 13.309], [-0.0, 3.58, 13.977], [0.0, 3.573, 10.812], [3.102, 1.792, 11.456], [3.102, 1.752, 13.345], [4.657, 0.897, 13.966], [4.652, 0.901, 10.86], [1.55, 4.473, 11.424], [1.549, 4.516, 13.309], [3.102, 3.585, 13.972], [3.102, 3.573, 10.816], [-0.0, 1.786, 16.538], [-0.0, 1.829, 18.441], [1.542, 0.901, 19.146], [1.515, 0.914, 15.864], [-0.0, 1.799, 21.76], [-0.0, 1.793, 23.707], [1.546, 0.894, 24.393], [1.549, 0.897, 21.094], [-1.547, 4.487, 16.562], [-1.518, 4.461, 18.511], [-0.0, 3.573, 19.132], [-0.0, 3.545, 15.919], [-1.541, 4.473, 21.755], [-1.546, 4.477, 23.71], [-0.0, 3.579, 24.396], [-0.0, 3.577, 21.03], [3.102, 1.782, 16.539], [3.102, 1.789, 18.482], [4.661, 0.901, 19.146], [4.689, 0.914, 15.864], [3.102, 1.788, 21.77], [3.102, 1.787, 23.723], [4.658, 0.894, 24.393], [4.655, 0.897, 21.094], [1.547, 4.487, 16.562], [1.517, 4.461, 18.511], [3.102, 3.583, 19.154], [3.102, 3.586, 15.907], [1.541, 4.473, 21.755], [1.546, 4.477, 23.71], [3.102, 3.584, 24.382], [3.102, 3.58, 21.102], [-0.0, 1.794, 26.998], [0.0, 1.833, 28.899], [1.543, 0.901, 29.598], [1.514, 0.912, 26.353], [-1.547, 4.475, 27.011], [-1.517, 4.457, 28.965], [0.0, 3.573, 29.598], [-0.0, 3.542, 26.348], [3.102, 1.789, 26.993], [3.102, 1.792, 28.935], [4.661, 0.901, 29.598], [4.69, 0.912, 26.353], [1.547, 4.475, 27.011], [1.517, 4.457, 28.965], [3.102, 3.581, 29.616], [3.102, 3.586, 26.331]]}, "run_times": ["r²SCAN+rVV10 relaxation of a strained layer in VASP, 2 runs (32 atoms): 875 to 1,243 s each on 16 vCPUs (AMD EPYC, Intel Xeon).", "r²SCAN and HSE06 levels of a strained layer in VASP, 2 runs (32 atoms): 1,803 to 3,158 s each on 16 vCPUs (AMD EPYC).", "r²SCAN levels of a strained layer, without and with spin–orbit coupling, in VASP, 2 runs (32 atoms): 700 to 1,049 s each on 16 vCPUs (AMD EPYC).", "r²SCAN relaxation of the superlattice in VASP, 2 runs (96 atoms): 910 to 1,081 s each on 60 vCPUs (AMD EPYC, Intel Xeon)."]}